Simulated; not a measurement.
{"formula": "Ca3Ga2N4", "space_group": "C2/c", "property": "point defect", "of": {"defect": "Ga on Ca's site", "site": ["Ca", "4e", 0, 0.1016, 0.25]}, "method": {"name": "DD-RSH-CAM supercell at one k-point, with the atoms held where r²SCAN left them after a search in PBEsol, and corrected for its size", "program": "VASP 6.6.1, with our DFT code for the band gap and the permittivities, and pydefect 0.10.1 for the correction", "known_error": "This sort of defect wasn't checked systematically, but donors' levels deeper than 0.1 eV were 0.4 eV from measured ones on average, and anion vacancies' 0.2 eV."}, "notes": ["The remaining notes are on the crystal's structure and ground state.", "The gap in r²SCAN is typically 20 to 30% too narrow, by our tests."], "caution": "Some of these results are doubtful; see the notes after them.", "structure": {"cell": {"a": 10.628, "b": 8.321, "c": 5.553, "beta": 91.19}, "sites": [["Ca", "4e", 0, 0.1016, 0.25], ["Ca", "8f", 0.1163, 0.3647, 0.5449], ["Ga", "8f", 0.203, 0.1192, 0.9054], ["N", "8f", 0.1178, 0.325, 0.0185], ["N", "8f", 0.158, 0.0812, 0.568]], "relaxed_in": "r²SCAN", "starting_structure": "a measured one from the Crystallography Open Database"}, "values": {"host_band_gap_eV": 3.54, "stable_charges": [1, 0, -1], "transition_levels": [{"charges": "+1/0", "above_valence_band_eV": 2.52, "below_conduction_band_eV": 1.01}, {"charges": "0/-1", "above_valence_band_eV": 2.6, "below_conduction_band_eV": 0.93}]}, "ground_state": {"method": "r²SCAN", "program": "our DFT code", "energy_above_hull_meV_per_atom": 0, "magnetic_order": "none"}, "notes_on_the_results": {"notes": ["Charges from +1 to −1 were calculated, in a supercell of 72 atoms whose images lie 10.0 Å apart. There, at one mean-value k-point, away from Γ, VASP relaxed ten defect structures with PBEsol, and then, with r²SCAN, the best at each charge that the defect held. A relaxation stops, often at its first step in the second functional, once it is predicted to gain under 4 meV more in the first or 8 meV in the second, and that gain is counted. One that runs out of steps may have up to 50 meV left. The size correction (after Kumagai and Oba) uses a static permittivity of 16 to 23 by axis. Of two sites it is on the one that is lowest at a charge of +1, by 0.75 eV in PBEsol. Its other charges were started only there, and on another site its levels may differ.", "VASP then ran DD-RSH-CAM on three of the defect's structures and on the perfect cell, with the atoms held. Those are the states that were stable in r²SCAN or might become so, and the hybrid hasn't tested any other charge. The valence-band top is the perfect cell's highest level, moved by r²SCAN's step from its k-point to the true top, and the gap of 3.5 eV is DD-RSH-CAM's by our DFT code. DD-RSH-CAM's share of exact exchange falls from 100% at short range to 18% at long range, which is the inverse of the crystal's electronic permittivity, and is half way between at 0.3 Å.", "As the Fermi level rises through the gap, the defect's charge goes from +1 to 0, then −1. (+1/0) lies 2.52 eV above the valence-band top and 1.01 eV below the conduction-band bottom. (0/−1) lies 2.60 eV above the valence-band top and 0.93 eV below the conduction-band bottom.", "Counting from the valence-band top, the study from r²SCAN's energies, in HSE06's gap of 3.2 eV, has (+1/0) at 2.07 eV; (0/−1) at 2.15 eV. That puts (+1/0) 1.11 eV and (0/−1) 1.03 eV below HSE06's conduction-band bottom.", "At a charge of +1, it has 4 N at 2.02 to 2.25 Å and 2 Ga at 2.90 Å, where Ca had 6 N at 2.42 to 2.60 Å and 2 Ga at 2.92 Å (of which 2 N are now 2.94 Å away), and lies 0.4 Å off the site. At a charge of 0, with one unpaired electron and 39% of the atoms' spin on one Ga, it has 4 N at 2.09 to 2.42 Å and 2 Ga at 2.89 Å, where Ca had 6 N at 2.42 to 2.60 Å and 2 Ga at 2.92 Å (of which 2 N are now 3.06 Å away), and lies 0.4 Å off the site. At a charge of −1, it has 4 N at 2.28 to 2.55 Å and 2 Ga at 2.87 Å, where Ca had 6 N at 2.42 to 2.60 Å and 2 Ga at 2.92 Å (of which 2 N are now 3.06 Å away), and lies 0.3 Å off the site.", "Places off the site weren't searched at a charge of +1, and so small an ion may lie lower at one. Only the nearest neighbours are listed, so longer bonds may be left out.", "The charge 0 is stable by only 0.04 eV, which is within this method's error, so it may not be stable at all."]}, "run_times": {"this_property": ["Our DFT code, r²SCAN DFPT permittivity and Born charges with their ground state (18 atoms, 72 k-points, further k-points of its own for the field's response): 46 s on 16 vCPUs (AMD EPYC).", "Our DFT code, RPA@r²SCAN dielectric matrix at one q-point with its ground state (18 atoms, 2 k-points, 1,024 empty bands, 150 eV screening cutoff): 24 s on 16 vCPUs (AMD EPYC).", "Our DFT code, DD-RSH-CAM single point (18 atoms, 36 k-points): 80 s on 16 vCPUs (AMD EPYC).", "Our DFT code, r²SCAN single point (18 atoms, 36 k-points): 9 s on 4 vCPUs (AMD EPYC).", "Our DFT code, HSE06 single point (18 atoms, 36 k-points): 60 s on 16 vCPUs (AMD EPYC).", "Our DFT code, r²SCAN single point with band energies (18 atoms, 90 k-points, bands at 4 k-points): 18 s on 4 vCPUs (AMD EPYC).", "Our DFT code, r²SCAN DFPT Γ-point phonons, permittivity and Born charges with their ground state (18 atoms, 72 k-points, further k-points of its own for the field's response): 47 s on 16 vCPUs (AMD EPYC).", "pydefect, finite-size charge corrections, 11 runs: 2 to 3 s each on 4 vCPUs, summing to 27 s.", "Its runs, timed or not, include those on the perfect crystal, and the semilocal search for the defect's structures."]}}